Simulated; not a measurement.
{"formula": "CsCe2AgSe4", "space_group": "Cmcm", "property": "electric field gradients and quadrupole couplings", "method": {"name": "r²SCAN+rVV10", "program": "dft", "known_error": "In our tests on 74 crystals, none a known magnet or with a U, 83 quadrupole couplings lay typically 10% from the measured ones, but small ones can be far off, and in four salts with nearly degenerate d orbitals Fe's Mössbauer splittings were mostly 1.6 to 3 times too large."}, "notes": ["The gradients are for atoms at rest. Vzz is the tensor's principal value of largest size. A coupling is the size of eQVzz/h, for the isotope's tabulated quadrupole moment Q (Stone, IAEA, INDC(NDS)-0833, 2021). A site's number counts its element's sites in the structure's order.", "Spin–orbit coupling is left out, which can move the gradients at and beside Ce. In our tests it moved some heavy elements' by next to nothing, and Bi's in Bi₂Se₃ by over half.", "The gradients are those of the magnetic state, whose order, uneven filling of the orbitals or slight distortion can give a site a gradient or an asymmetry that the structure's symmetry forbids. Where it makes a site's atoms differ, the largest is given. An NQR line leaves out the hyperfine field of that order, which would split it.", "The remaining notes are on the crystal's structure and ground state.", "r²SCAN leaves the 4f electron of trivalent Ce at the Fermi level, which can make an insulator a metal. A partly filled 4f shell has several states in r²SCAN, and a calculation can end in one that is up to 0.1 eV per atom above the lowest.", "Beside the open 4f shell of trivalent Ce, Eu or Yb, the gap in r²SCAN+rVV10 usually opens at the 4f levels, and was 4 to 8 times too narrow in our tests on five oxides.", "r²SCAN+rVV10 can choose the wrong magnetic order, or give one to a crystal that really has none."], "caution": "The crystal's structure or ground state is in some doubt; see the notes after the results.", "values": {"sites": {"Cs": {"Vzz_1e21_V_per_m2": -2.1, "asymmetry": 0.13, "Vzz_axis": "along b", "isotope": "133Cs", "quadrupole_coupling_size_MHz": 0.174, "highest_NQR_line_MHz": 0.037}, "Ag": {"Vzz_1e21_V_per_m2": -4.02, "asymmetry": 0.28}, "Ce": {"Vzz_1e21_V_per_m2": null}, "Se1": {"Vzz_1e21_V_per_m2": 2.96, "asymmetry": 0.59}, "Se2": {"Vzz_1e21_V_per_m2": 10.2, "asymmetry": 0.72}, "Se3": {"Vzz_1e21_V_per_m2": 8.58, "asymmetry": 0.14}}}, "structure": {"cell": {"a": 4.379, "b": 14.809, "c": 15.034}, "sites": [["Cs", "4c", 0, 0.1136, 0.25], ["Ag", "4c", 0, 0.8368, 0.25], ["Ce", "8f", 0, 0.3677, 0.0632], ["Se", "4a", 0, 0, 0], ["Se", "4c", 0, 0.4334, 0.25], ["Se", "8f", 0, 0.2609, 0.6035]], "relaxed_in": "r²SCAN+rVV10", "starting_structure": "a calculated one, made by putting other elements into a structure from the Materials Project or the Crystallography Open Database and relaxing it with the learned potential PET-OMat"}, "ground_state": {"method": "r²SCAN+rVV10", "program": "dft", "energy_above_hull_meV_per_atom": 0, "magnetic_order": "antiferromagnetic", "kind_of_order_is_decided_in_this_method": false}, "notes_on_the_results": {"notes": ["In 10²¹ V/m², Vzz comes out as +2.4 (asymmetry 0.07) at Ce. That isn't given as a value, since the f shell may be partly filled, and this calculation can't be relied on for which of its orbitals are filled.", "The remaining notes are on the crystal's structure and ground state.", "The magnetic order is undecided, since the lowest states are too close to rank with confidence.", "The gap depends on the order: in r²SCAN+rVV10 and on the same k-points, another state, with a net moment of 1.0 μB per formula unit, has a gap that is 0.10 eV narrower."]}, "run_times": {"this_property": ["r²SCAN+rVV10 single point with electric field gradients (32 atoms, 48 k-points, spin-polarised): 6.2 min on 16 vCPUs (AMD EPYC)."]}}